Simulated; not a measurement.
{"series": "surface segregation, as the dopant changes (its sublattice: cation sites; crystal: GaAs; face: (001)-β2(2×4); cover: none)", "what_changes": "the dopant", "about": "These values are gathered from the members' own records, and the series may have further members that aren't given here. A pair of members is compared in the methods that have both. The methods disagree on it if two put it in opposite orders, each by more than any stated margin, and it's otherwise too close to tell if one is within that margin. Signs are counted likewise. A percentage is null where the mean size is within the margin. Agreement between methods doesn't show that they're right.", "quantities": [{"quantity": "the segregation energy from a deep layer to the lowest site in the outermost layer of the atoms that it replaces, with any cover left in place, in eV", "methods_and_checks": ["Plane-wave PAW DFT on slabs in the DFT code, with no zero-point terms. The structures were relaxed with r²SCAN+rVV10, and any other method is a single point on those. This sort of step missed our check against measurements. Against 6 measured segregation enthalpies on Si(001) and Ge(001), r²SCAN+rVV10 was off by 0.29 eV on average (53% of their mean size), and too low in 4. On the same structures the error was 0.30 eV (53%) in HSE06-D3(BJ), 0.26 eV (47%) in rev-vdW-DF2, 0.28 eV (51%) in RPBE. Of 9 differences over 0.3 eV between those cases, r²SCAN+rVV10 had the right sign in 8, and was off by 0.39 eV (72%) on average. The references are all one laboratory's, from growth that may not have reached equilibrium, and no compound was checked. RPBE has no dispersion term, so can put a state that dispersion binds, as it does a large adsorbed molecule, far too high. The methods' agreement is therefore also counted without it. "], "members": [{"member": "Al", "r²SCAN+rVV10": 0.03, "HSE06-D3(BJ)": 0.01, "rev-vdW-DF2": 0.06, "RPBE": 0.04, "ωB97M-V": 0.02}, {"member": "B", "r²SCAN+rVV10": -0.09, "HSE06-D3(BJ)": -0.05, "rev-vdW-DF2": -0.01, "RPBE": -0.03, "ωB97M-V": -0.04}, {"member": "Be", "note": "Its own record lists a doubt. The program warned of one of its states in HSE06-D3(BJ).", "r²SCAN+rVV10": 0.0, "HSE06-D3(BJ)": -0.16, "rev-vdW-DF2": 0.27, "RPBE": 0.24}, {"member": "Cd", "note": "Its own record lists a doubt. The program warned of one of its states in HSE06-D3(BJ).", "r²SCAN+rVV10": -0.46, "HSE06-D3(BJ)": -0.66, "rev-vdW-DF2": -0.3, "RPBE": -0.35}, {"member": "Ge", "note": "Its own record lists a doubt.", "r²SCAN+rVV10": -0.67, "HSE06-D3(BJ)": -0.76, "rev-vdW-DF2": -0.48, "RPBE": -0.48}, {"member": "In", "r²SCAN+rVV10": -0.14, "HSE06-D3(BJ)": -0.11, "rev-vdW-DF2": -0.16, "RPBE": -0.19, "ωB97M-V": -0.11}, {"member": "Mg", "note": "Its own record lists a doubt. The program warned of one of its states in HSE06-D3(BJ).", "r²SCAN+rVV10": -0.27, "HSE06-D3(BJ)": -0.47, "rev-vdW-DF2": -0.06, "RPBE": -0.01}, {"member": "Si", "note": "Its own record lists a doubt. Its deep reference's carrier is trapped far from the dopant, so the value depends on that depth.", "r²SCAN+rVV10": -0.29, "HSE06-D3(BJ)": -0.32, "rev-vdW-DF2": -0.22, "RPBE": -0.2}, {"member": "Sn", "note": "Its own record lists a doubt. Its deep reference's carrier is trapped far from the dopant, so the value depends on that depth.", "r²SCAN+rVV10": -0.83, "HSE06-D3(BJ)": -0.87, "rev-vdW-DF2": -0.74, "RPBE": -0.72}, {"member": "Zn", "note": "Its own record lists a doubt. The program warned of one of its states in HSE06-D3(BJ).", "r²SCAN+rVV10": -0.23, "HSE06-D3(BJ)": -0.45, "rev-vdW-DF2": -0.06, "RPBE": -0.11}], "agreement": {"margin": 0.03, "all methods but RPBE": {"on_each_member's_sign": {"agree": 7, "disagree": 1, "too_close_to_tell": 2}, "on_each_pair's_order": {"agree": 37, "disagree": 7, "too_close_to_tell": 1}}, "all methods": {"on_each_member's_sign": {"agree": 6, "disagree": 1, "too_close_to_tell": 3}, "on_each_pair's_order": {"agree": 35, "disagree": 8, "too_close_to_tell": 2}}, "HSE06-D3(BJ) against r²SCAN+rVV10": {"on_each_member's_sign": {"agree": 8, "disagree": 0, "too_close_to_tell": 2}, "on_each_pair's_order": {"agree": 39, "disagree": 3, "too_close_to_tell": 3}, "mean_difference": -0.089, "mean_absolute_difference_as_percent_of_the_mean_size": 34.2, "mean_absolute_difference_in_changes_between_members_as_percent_of_their_mean_size": 35.8}, "rev-vdW-DF2 against r²SCAN+rVV10": {"on_each_member's_sign": {"agree": 7, "disagree": 0, "too_close_to_tell": 3}, "on_each_pair's_order": {"agree": 40, "disagree": 2, "too_close_to_tell": 3}, "mean_difference": 0.125, "mean_absolute_difference_as_percent_of_the_mean_size": 42.9, "mean_absolute_difference_in_changes_between_members_as_percent_of_their_mean_size": 32.6}, "ωB97M-V against r²SCAN+rVV10": {"on_each_member's_sign": {"agree": 2, "disagree": 0, "too_close_to_tell": 1}, "on_each_pair's_order": {"agree": 3, "disagree": 0}, "mean_difference": 0.0233, "mean_absolute_difference_as_percent_of_the_mean_size": 34.6, "mean_absolute_difference_in_changes_between_members_as_percent_of_their_mean_size": 35.3}, "RPBE against r²SCAN+rVV10": {"on_each_member's_sign": {"agree": 6, "disagree": 0, "too_close_to_tell": 4}, "on_each_pair's_order": {"agree": 38, "disagree": 3, "too_close_to_tell": 4}, "mean_difference": 0.114, "mean_absolute_difference_as_percent_of_the_mean_size": 41.2, "mean_absolute_difference_in_changes_between_members_as_percent_of_their_mean_size": 34.8}}}, {"quantity": "the segregation energy from a deep layer to the lowest site in the second outermost layer of the atoms that it replaces, with any cover left in place, in eV", "methods_and_checks": ["Plane-wave PAW DFT on slabs in the DFT code, with no zero-point terms. The structures were relaxed with r²SCAN+rVV10, and any other method is a single point on those. This sort of step missed our check against measurements. Against 6 measured segregation enthalpies on Si(001) and Ge(001), r²SCAN+rVV10 was off by 0.29 eV on average (53% of their mean size), and too low in 4. On the same structures the error was 0.30 eV (53%) in HSE06-D3(BJ), 0.26 eV (47%) in rev-vdW-DF2, 0.28 eV (51%) in RPBE. Of 9 differences over 0.3 eV between those cases, r²SCAN+rVV10 had the right sign in 8, and was off by 0.39 eV (72%) on average. The references are all one laboratory's, from growth that may not have reached equilibrium, and no compound was checked. RPBE has no dispersion term, so can put a state that dispersion binds, as it does a large adsorbed molecule, far too high. The methods' agreement is therefore also counted without it. "], "members": [{"member": "Al", "r²SCAN+rVV10": 0.01, "HSE06-D3(BJ)": 0.0, "rev-vdW-DF2": 0.0, "RPBE": -0.02, "ωB97M-V": 0.01}, {"member": "B", "r²SCAN+rVV10": -0.07, "HSE06-D3(BJ)": -0.09, "rev-vdW-DF2": -0.09, "RPBE": -0.11, "ωB97M-V": -0.08}, {"member": "Be", "note": "Its own record lists a doubt. The program warned of one of its states in HSE06-D3(BJ).", "r²SCAN+rVV10": -0.03, "HSE06-D3(BJ)": -0.23, "rev-vdW-DF2": 0.17, "RPBE": 0.1}, {"member": "Cd", "note": "Its own record lists a doubt. The program warned of one of its states in HSE06-D3(BJ).", "r²SCAN+rVV10": -0.34, "HSE06-D3(BJ)": -0.53, "rev-vdW-DF2": -0.15, "RPBE": -0.19}, {"member": "Ge", "note": "Its own record lists a doubt.", "r²SCAN+rVV10": -0.27, "HSE06-D3(BJ)": -0.3, "rev-vdW-DF2": -0.15, "RPBE": -0.18}, {"member": "In", "r²SCAN+rVV10": -0.16, "HSE06-D3(BJ)": -0.15, "rev-vdW-DF2": -0.15, "RPBE": -0.14, "ωB97M-V": -0.14}, {"member": "Mg", "note": "Its own record lists a doubt. The program warned of one of its states in HSE06-D3(BJ).", "r²SCAN+rVV10": -0.31, "HSE06-D3(BJ)": -0.5, "rev-vdW-DF2": -0.09, "RPBE": -0.11}, {"member": "Si", "note": "Its own record lists a doubt. Its deep reference's carrier is trapped far from the dopant, so the value depends on that depth.", "r²SCAN+rVV10": -0.23, "HSE06-D3(BJ)": -0.24, "rev-vdW-DF2": -0.19, "RPBE": -0.19}, {"member": "Sn", "note": "Its own record lists a doubt. Its deep reference's carrier is trapped far from the dopant, so the value depends on that depth.", "r²SCAN+rVV10": -0.36, "HSE06-D3(BJ)": -0.35, "rev-vdW-DF2": -0.36, "RPBE": -0.31}, {"member": "Zn", "note": "Its own record lists a doubt. The program warned of one of its states in HSE06-D3(BJ).", "r²SCAN+rVV10": -0.16, "HSE06-D3(BJ)": -0.37, "rev-vdW-DF2": 0.03, "RPBE": -0.02}], "agreement": {"margin": 0.03, "all methods but RPBE": {"on_each_member's_sign": {"agree": 7, "disagree": 1, "too_close_to_tell": 2}, "on_each_pair's_order": {"agree": 23, "disagree": 14, "too_close_to_tell": 8}}, "all methods": {"on_each_member's_sign": {"agree": 7, "disagree": 1, "too_close_to_tell": 2}, "on_each_pair's_order": {"agree": 22, "disagree": 14, "too_close_to_tell": 9}}, "HSE06-D3(BJ) against r²SCAN+rVV10": {"on_each_member's_sign": {"agree": 8, "disagree": 0, "too_close_to_tell": 2}, "on_each_pair's_order": {"agree": 35, "disagree": 5, "too_close_to_tell": 5}, "mean_difference": -0.084, "mean_absolute_difference_as_percent_of_the_mean_size": 45.4, "mean_absolute_difference_in_changes_between_members_as_percent_of_their_mean_size": 69.0}, "rev-vdW-DF2 against r²SCAN+rVV10": {"on_each_member's_sign": {"agree": 7, "disagree": 0, "too_close_to_tell": 3}, "on_each_pair's_order": {"agree": 30, "disagree": 7, "too_close_to_tell": 8}, "mean_difference": 0.094, "mean_absolute_difference_as_percent_of_the_mean_size": 51.5, "mean_absolute_difference_in_changes_between_members_as_percent_of_their_mean_size": 73.2}, "ωB97M-V against r²SCAN+rVV10": {"on_each_member's_sign": {"agree": 2, "disagree": 0, "too_close_to_tell": 1}, "on_each_pair's_order": {"agree": 3, "disagree": 0}, "mean_difference": 0.00333, "mean_absolute_difference_as_percent_of_the_mean_size": 12.5, "mean_absolute_difference_in_changes_between_members_as_percent_of_their_mean_size": 17.6}, "RPBE against r²SCAN+rVV10": {"on_each_member's_sign": {"agree": 7, "disagree": 0, "too_close_to_tell": 3}, "on_each_pair's_order": {"agree": 31, "disagree": 4, "too_close_to_tell": 10}, "mean_difference": 0.075, "mean_absolute_difference_as_percent_of_the_mean_size": 45.9, "mean_absolute_difference_in_changes_between_members_as_percent_of_their_mean_size": 61.0}}}]}